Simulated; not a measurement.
{"formula": "LiInSe2", "space_group": "Pna2_1", "property": "point defect", "of": {"defect": "Mg on In's site"}, "method": {"name": "HSE06 supercell at one k-point, with the atoms held where r²SCAN+rVV10 left them after a search in PBEsol, and corrected for its size", "program": "VASP 6.6.1, with our DFT code for the band gap and the permittivities, and pydefect 0.10.1 for the correction", "known_error": "Only two deep acceptors' levels were checked, which were 0.06 and 0.13 eV deeper than measured; it binds localised holes less deeply than our study in r²SCAN, by up to 2 eV in the widest gaps."}, "notes": ["Charges from +1 to −1 were calculated, in a supercell of 48 atoms whose images lie 9.9 Å apart. There, at one mean-value k-point, away from Γ, VASP relaxed twelve defect structures with PBEsol, and then, with r²SCAN+rVV10, the best at each charge that the defect held. A relaxation stops, often at its first step in the second functional, once it is predicted to gain under 4 meV more in the first or 8 meV in the second, and that gain is counted. One that runs out of steps may have up to 50 meV left. The size correction (after Kumagai and Oba) uses a static permittivity of 7.5 to 8.4 by axis.", "This Mg has no valence electron left to give once the defect's charge is −1, so at +1 the further holes are on the host's atoms. Only the nearest neighbours are listed, so longer bonds may be left out.", "The remaining notes are on the crystal's structure and ground state.", "The gap in r²SCAN+rVV10 is typically 20 to 30% too narrow, by our tests."], "caution": "Some of these results are doubtful; see the notes after them.", "structure": {"cell": {"a": 7.22, "b": 8.419, "c": 6.824}, "sites": [["Li", "4a", 0.0872, 0.1233, 0], ["In", "4a", 0.0802, 0.6257, 0.0019], ["Se", "4a", 0.0811, 0.6307, 0.3823], ["Se", "4a", 0.0824, 0.121, 0.3722]], "relaxed_in": "r²SCAN+rVV10", "starting_structure": "a calculated one from the Materials Project"}, "values": {"host_band_gap_eV": 2.66, "stable_charges": [1, -1], "transition_levels": [{"charges": "+1/-1", "above_valence_band_eV": 0.6, "below_conduction_band_eV": 2.05}]}, "ground_state": {"method": "r²SCAN+rVV10", "program": "our DFT code", "energy_above_hull_meV_per_atom": 0, "magnetic_order": "none"}, "notes_on_the_results": {"notes": ["VASP then ran HSE06 on four of the defect's structures and on the perfect cell, with the atoms held. Those are the states that were stable in r²SCAN or might become so, and the hybrid hasn't tested any other charge. The valence-band top is the perfect cell's highest level, moved by r²SCAN's step from its k-point to the true top, and the gap of 2.7 eV is HSE06's by our DFT code.", "As the Fermi level rises through the gap, the defect's charge goes from +1 to −1. (+1/−1) lies 0.60 eV above the valence-band top and 2.05 eV below the conduction-band bottom. It takes more than one electron at once (negative U), and there the charge 0 lies 0.39 eV higher.", "Counting from the valence-band top, the study from r²SCAN+rVV10's energies, in the same gap, has (+1/0) unsettled at 0.31 eV; (0/−1) at 0.55 eV. That study's energy at a charge of 0 isn't plain r²SCAN's, whose self-interaction tends to spread a carrier. The trapped hole's energy is taken from its orbital, as calculated in the same structure without that carrier.", "At a charge of −1, it has 4 Se at 2.55 Å, where In had 4 Se at 2.59 Å. At a charge of +1, it has 4 Se at 2.46 to 2.67 Å, where In had 4 Se at 2.59 Å, and lies 0.7 Å off the site, and 2 Se atoms have moved 0.9 to 1.0 Å off their sites, and two Se have formed a bond of 2.42 Å.", "With self-interaction taken out, the study in r²SCAN traps a hole 0.55 eV from the valence-band top, at a charge of 0. Methods can differ by half an eV or more on such a carrier, even on one structure.", "HSE06 often makes so wide a gap too narrow, by a few tenths of an eV or, in the widest, by over 2 eV, so levels may lie further from one edge or both than is given, and one just inside the true gap may be missed.", "Another form of this crystal is 1 meV per atom lower, so this one may be unstable to a distortion that this supercell can't hold."]}, "run_times": {"this_property": ["Our DFT code, r²SCAN single point, 2 runs (16 atoms): 13 s (24 k-points) and 29 s (96 k-points) on 4 vCPUs (Intel Xeon 6975P-C).", "Our DFT code, r²SCAN single point with band energies, 3 runs (16 atoms): from 15 s (24 k-points, bands at 4 k-points) to 53 s (54 k-points, bands at 4 k-points) on 4 vCPUs (Intel Xeon), summing to 2.0 min.", "Our DFT code, HSE06 single point (16 atoms, 36 k-points): 1.8 min on 16 vCPUs (AMD EPYC).", "Our DFT code, r²SCAN DFPT Γ-point phonons, permittivity and Born charges with their ground state (16 atoms, 36 k-points, further k-points of its own for the field's response): 73 s on 16 vCPUs (AMD EPYC).", "pydefect, finite-size charge corrections, 17 runs: 2 to 4 s each on 4 vCPUs, summing to 43 s.", "Its runs, timed or not, include those on the perfect crystal, and the semilocal search for the defect's structures."]}}